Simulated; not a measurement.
{"material": "amorphous SiO₂/largely crystalline HfO₂ with an oxide layer of 75% Ac and 25% Gd", "family": "dipole layers between amorphous silica and largely crystalline hafnia", "design": {"dopant": "Gd", "codopant": "Ac", "share": 75}, "added_cations_1e14_per_cm2": {"Ac": 5.44, "Gd": 1.81}, "method": "Learned potentials made this structure. NEP89 quenched the two films, and PET-MAD relaxed them, and then, with every mass set to 25 u, melted the middle of the stack at 5000 K, held it at 3200 K for 4.5 ps, cooled it to 1400 K in 9 ps and then to 100 K, and relaxed it. r²SCAN in VASP at 420 eV (PAW, Γ point, dipole correction) then relaxed it for up to 12 steps, towards 0.12 eV/Å. Atoms tagged 0 stayed where the potentials put them, and those tagged 2 moved as one body. A threshold shift is the vacuum step of a blank, which is the same stack with a layer of HfO₂, less this stack's. The learned potential is poor for open 4f shells, so it melted Y in place of Gd, and only the DFT relaxation tells the two apart. There Gd is trivalent, with its 4f electrons held in the core, so their levels are left out of the gap. Our DFT code has no PAW file of Eu, Gd or Yb with 4f in the core, so VASP calculated these cells. The undoped ones are our DFT code's.", "check_against_measurements": "This method missed its check: for six elements, differences between mean shifts were 0.32 V off, where 0.25 was allowed and predicting no change gives 0.44. That supports a large change's direction, and not its size. The other quantities are unchecked. No measured shift was compared for Ac. Measured with Gd alone, in other stacks: about −0.35 V from a cap of unknown dose, though +0.11 V without the gate's silicon overlayer (Caraveo-Frescas et al., Applied Physics Letters, 2012).", "limits": "There is no silicon channel, gate metal or fixed charge, and the layer was put at the interface by hand. The potentials have no explicit long-range electrostatics. PET-MAD's energies favour large dipoles more than r²SCAN's do, so it probably exaggerates differences between layers. The slab's free faces can set its gap. The melt's height is fixed by an assumed volume for each oxide, which the added thickness mostly repeats.", "note": "This is one small glass. Its step scatters from glass to glass by 0.6 to 1.2 V, depending on the layer, so only the mean of many is a prediction. A state's shares are of its weight inside VASP's PAW spheres, and another division would give other shares.", "zero_of_the_shifts": "The blank only adds HfO₂ to HfO₂, which should shift nothing, yet its vacuum step lies 0.26 ± 0.05 V from that of the stack with no layer, for an unknown cause. So the zero of these shifts is unsure by about that much, and those from the blank were mostly more negative than the measured ones.", "threshold_shift_of_all_cells_V": {"mean": -0.62, "standard_error": 0.065, "cells": 128, "mean_from_the_stack_with_no_layer": -0.355}, "r2SCAN": {"vacuum_step_hafnia_less_silica_eV": -1.068, "slab_gap_eV": 4.364, "highest_filled_state_shares": {"O": 0.97, "Si": 0.01, "Hf": 0.0, "Gd": 0.0, "Ac": 0.01}, "lowest_empty_state_shares": {"O": 0.15, "Si": 0.0, "Hf": 0.85, "Gd": 0.0, "Ac": 0.0}, "threshold_shift_V": 0.32, "largest_force_left_eV_per_angstrom": 0.049, "dopants": {"Ac": {"effective_coordination_number": 6.01, "oxygen_bond_angstrom": 2.561, "share_of_its_oxygens_on_Si": 0.52, "share_of_its_oxygens_on_Hf": 0.48}, "Gd": {"effective_coordination_number": 6.0, "oxygen_bond_angstrom": 2.337, "share_of_its_oxygens_on_Si": 0.36, "share_of_its_oxygens_on_Hf": 0.64}}, "Si_O_Si_bridges": 42, "oxygens_on_one_Si": 12, "O_O_bonds": 0}, "structure_from_the_learned_potentials": {"cell_angstrom": [10.5, 10.5, 30.0], "elements": "O Si Si O Si Si O O O O O O O O Si Si O Si O O Si O Si O O O O O O O O O Si Si Si Si O Si O O O O O O O O O Si Si Si O O Si O Si Si Si O O Si O Si O O O O O O O O Si O O O O Hf O Hf Hf O O Hf O O Hf O O O O O O O O O Hf O O O O Hf Hf O Hf Hf Hf O O Hf O Hf O O Hf Hf Hf O Hf O Hf Hf O Hf O O O O O O O O O O O O Hf O O Hf O O Hf Hf O O O Gd Ac O Ac Ac O Ac Ac Gd O O Ac O O O O O O O", "tags": "00111101010010011110101010000111100000111001111110000100010111100000100121211221211121122222111212121221122221222221121211111112212111122221121211111111111111111111", "positions_angstrom": [[3.792, 8.636, 7.801], [7.759, 6.128, 6.068], [9.916, 1.281, 9.691], [7.94, 9.139, 11.517], [0.319, 8.661, 9.16], [3.086, 8.806, 10.515], [2.529, 9.743, 5.872], [5.823, 8.614, 13.053], [0.84, 8.974, 7.675], [9.756, 7.439, 9.079], [9.82, 1.981, 8.203], [0.315, 0.647, 6.183], [3.056, 8.661, 12.106], [5.934, 2.507, 5.777], [5.158, 8.145, 8.542], [7.508, 0.187, 11.288], [0.179, 2.376, 10.684], [3.19, 1.184, 9.192], [7.376, 3.924, 16.316], [5.305, 6.587, 8.16], [0.911, 4.106, 14.482], [7.894, 6.068, 7.679], [9.636, 8.592, 14.753], [7.062, 10.428, 5.732], [5.919, 2.824, 10.082], [6.581, 5.103, 5.62], [7.075, 1.338, 7.93], [5.059, 8.904, 5.494], [7.426, 7.683, 5.659], [4.586, 8.258, 10.068], [8.119, 8.504, 14.11], [6.202, 0.231, 10.261], [8.919, 5.721, 11.611], [0.003, 4.905, 6.207], [1.467, 10.311, 6.956], [2.9, 5.617, 6.001], [6.392, 8.9, 7.799], [5.436, 4.038, 6.085], [4.569, 3.035, 12.277], [0.238, 9.346, 13.823], [10.27, 6.505, 11.881], [0.161, 3.307, 6.053], [8.515, 2.015, 5.881], [7.665, 6.583, 12.264], [1.675, 8.185, 9.988], [8.492, 1.162, 10.458], [4.225, 4.859, 10.002], [10.311, 3.058, 12.136], [6.068, 1.484, 9.182], [7.073, 1.446, 6.311], [10.377, 5.223, 7.806], [4.625, 1.343, 8.509], [3.629, 8.592, 6.165], [8.659, 5.298, 10.049], [6.535, 8.962, 6.16], [9.963, 1.967, 6.583], [4.356, 5.309, 8.424], [3.141, 2.501, 10.126], [9.2, 5.596, 5.486], [4.463, 3.364, 10.718], [3.143, 10.432, 10.256], [7.31, 8.158, 12.702], [10.407, 10.195, 9.694], [1.372, 5.433, 5.533], [4.016, 4.548, 5.414], [2.956, 5.472, 7.626], [5.168, 4.098, 7.7], [2.117, 0.875, 8.03], [0.99, 4.0, 12.815], [3.246, 7.139, 5.593], [9.157, 5.873, 8.658], [0.405, 1.603, 17.211], [4.257, 7.408, 24.586], [4.254, 4.14, 20.925], [0.76, 10.222, 24.541], [4.256, 7.993, 18.947], [8.095, 6.031, 19.799], [0.759, 3.602, 23.051], [4.26, 8.854, 23.064], [0.815, 0.813, 19.831], [6.011, 5.017, 22.57], [1.895, 2.026, 18.482], [0.993, 6.494, 17.521], [2.447, 9.051, 18.804], [4.258, 3.602, 23.054], [7.609, 7.683, 17.269], [0.838, 8.957, 20.964], [6.011, 10.267, 22.58], [0.758, 4.968, 24.526], [7.757, 10.222, 24.541], [7.761, 4.969, 24.526], [2.509, 5.016, 22.57], [6.543, 1.406, 17.694], [7.775, 9.17, 20.861], [3.458, 2.037, 15.326], [7.756, 2.164, 24.582], [3.953, 6.936, 17.23], [7.756, 7.409, 24.585], [5.907, 9.245, 18.594], [6.008, 6.264, 24.156], [7.505, 7.874, 19.246], [4.257, 2.162, 24.584], [0.759, 8.856, 23.067], [2.493, 10.239, 20.508], [6.134, 4.957, 20.409], [2.51, 2.487, 22.769], [9.509, 7.741, 22.775], [7.759, 8.855, 23.065], [9.508, 10.268, 22.585], [9.615, 10.154, 20.409], [6.008, 7.741, 22.774], [2.508, 10.268, 22.582], [9.508, 6.263, 24.156], [9.507, 1.02, 24.166], [2.508, 6.264, 24.156], [7.72, 3.722, 20.952], [9.528, 4.637, 20.377], [0.759, 2.164, 24.581], [0.959, 7.629, 19.188], [6.008, 1.017, 24.163], [1.574, 2.731, 15.005], [2.723, 5.461, 16.939], [3.282, 1.479, 17.162], [8.469, 0.982, 19.53], [0.798, 3.616, 20.909], [5.851, 3.896, 18.805], [3.439, 1.324, 19.804], [9.508, 2.489, 22.771], [4.263, 10.22, 24.538], [9.597, 8.563, 19.067], [4.26, 4.968, 24.527], [5.477, 1.89, 15.137], [2.3, 4.061, 18.509], [9.906, 4.227, 15.022], [2.383, 4.869, 20.463], [9.51, 5.016, 22.569], [6.007, 2.488, 22.77], [7.757, 3.603, 23.052], [2.509, 7.742, 22.774], [4.214, 9.157, 20.825], [5.745, 3.135, 17.013], [2.509, 1.019, 24.164], [5.714, 6.846, 19.795], [0.759, 7.408, 24.585], [2.875, 6.642, 19.719], [0.115, 0.867, 15.051], [5.994, 0.76, 20.112], [4.022, 3.993, 16.248], [4.547, 0.189, 12.611], [1.446, 7.259, 13.217], [9.862, 1.94, 13.198], [7.012, 9.884, 16.262], [7.546, 2.848, 13.974], [8.824, 2.168, 17.692], [9.466, 9.51, 16.06], [1.879, 5.341, 15.0], [9.125, 5.786, 16.748], [0.483, 6.073, 20.325], [9.004, 4.136, 12.162], [2.982, 0.443, 14.314], [8.487, 1.363, 15.59], [7.013, 0.84, 12.673], [9.569, 4.032, 18.492], [10.155, 7.091, 14.934]]}, "structure_after_r2SCAN": {"cell_angstrom": [10.5, 10.5, 30.0], "elements": "O Si Si O Si Si O O O O O O O O Si Si O Si O O Si O Si O O O O O O O O O Si Si Si Si O Si O O O O O O O O O Si Si Si O O Si O Si Si Si O O Si O Si O O O O O O O O Si O O O O Hf O Hf Hf O O Hf O O Hf O O O O O O O O O Hf O O O O Hf Hf O Hf Hf Hf O O Hf O Hf O O Hf Hf Hf O Hf O Hf Hf O Hf O O O O O O O O O O O O Hf O O Hf O O Hf Hf O O O Gd Ac O Ac Ac O Ac Ac Gd O O Ac O O O O O O O", "tags": "00111101010010011110101010000111100000111001111110000100010111100000100121211221211121122222111212121221122221222221121211111112212111122221121211111111111111111111", "positions_angstrom": [[3.792, 8.636, 7.801], [7.759, 6.128, 6.068], [9.943, 1.254, 9.678], [7.932, 9.032, 11.414], [0.342, 8.641, 9.168], [3.106, 8.819, 10.536], [2.529, 9.743, 5.872], [5.986, 8.525, 13.198], [0.84, 8.974, 7.675], [9.761, 7.431, 9.07], [9.82, 1.981, 8.203], [0.315, 0.647, 6.183], [3.13, 8.604, 12.114], [5.934, 2.507, 5.777], [5.158, 8.145, 8.542], [7.533, 0.102, 11.229], [0.232, 2.341, 10.638], [3.188, 1.187, 9.196], [7.503, 3.514, 16.426], [5.305, 6.587, 8.16], [1.003, 3.907, 14.498], [7.894, 6.068, 7.679], [9.859, 8.267, 14.687], [7.062, 10.428, 5.732], [5.903, 2.83, 10.072], [6.581, 5.103, 5.62], [7.075, 1.338, 7.93], [5.059, 8.904, 5.494], [7.426, 7.683, 5.659], [4.617, 8.297, 10.063], [8.367, 8.359, 13.979], [6.209, 0.211, 10.235], [8.958, 5.601, 11.576], [0.003, 4.905, 6.207], [1.467, 10.311, 6.956], [2.9, 5.617, 6.001], [6.392, 8.9, 7.799], [5.436, 4.038, 6.085], [4.48, 3.016, 12.256], [0.499, 9.001, 13.791], [10.322, 6.378, 11.76], [0.161, 3.307, 6.053], [8.515, 2.015, 5.881], [7.704, 6.474, 12.214], [1.706, 8.179, 9.989], [8.514, 1.1, 10.419], [4.225, 4.876, 10.002], [10.4, 2.969, 12.118], [6.065, 1.484, 9.188], [7.073, 1.446, 6.311], [10.377, 5.223, 7.806], [4.625, 1.343, 8.509], [3.629, 8.592, 6.165], [8.651, 5.224, 10.012], [6.535, 8.962, 6.16], [9.963, 1.967, 6.583], [4.356, 5.309, 8.424], [3.113, 2.549, 10.048], [9.2, 5.596, 5.486], [4.433, 3.36, 10.707], [3.146, 10.449, 10.283], [7.423, 8.055, 12.665], [10.446, 10.177, 9.69], [1.372, 5.433, 5.533], [4.016, 4.548, 5.414], [2.956, 5.472, 7.626], [5.168, 4.098, 7.7], [2.117, 0.875, 8.03], [1.063, 3.93, 12.824], [3.246, 7.139, 5.593], [9.157, 5.873, 8.658], [0.644, 1.254, 17.172], [4.38, 7.049, 24.565], [4.369, 3.811, 20.932], [0.883, 9.864, 24.52], [4.382, 7.626, 18.97], [8.231, 5.647, 19.717], [0.882, 3.244, 23.03], [4.383, 8.495, 23.043], [0.926, 0.414, 19.808], [6.134, 4.659, 22.549], [2.029, 1.704, 18.517], [1.12, 6.157, 17.556], [2.576, 8.684, 18.81], [4.382, 3.243, 23.032], [7.758, 7.339, 17.261], [0.96, 8.59, 20.967], [6.134, 9.909, 22.559], [0.882, 4.609, 24.505], [7.88, 9.863, 24.52], [7.884, 4.61, 24.505], [2.632, 4.658, 22.549], [6.681, 0.98, 17.615], [7.908, 8.77, 20.857], [3.546, 1.873, 15.378], [7.88, 1.805, 24.561], [4.048, 6.632, 17.236], [7.88, 7.05, 24.564], [6.021, 8.833, 18.603], [6.131, 5.905, 24.135], [7.603, 7.5, 19.217], [4.38, 1.803, 24.563], [0.882, 8.497, 23.046], [2.601, 9.869, 20.492], [6.257, 4.549, 20.389], [2.633, 2.129, 22.748], [9.632, 7.382, 22.754], [7.882, 8.496, 23.044], [9.631, 9.909, 22.564], [9.733, 9.759, 20.378], [6.131, 7.382, 22.752], [2.631, 9.91, 22.561], [9.631, 5.904, 24.135], [9.63, 0.662, 24.144], [2.632, 5.905, 24.135], [7.865, 3.379, 20.959], [9.656, 4.297, 20.353], [0.882, 1.806, 24.56], [1.093, 7.273, 19.205], [6.131, 0.658, 24.142], [1.696, 2.546, 14.978], [2.845, 5.154, 16.959], [3.504, 1.331, 17.222], [8.607, 0.577, 19.492], [0.931, 3.259, 20.907], [5.973, 3.345, 18.897], [3.533, 0.952, 19.813], [9.631, 2.13, 22.75], [4.386, 9.861, 24.517], [9.729, 8.169, 19.074], [4.383, 4.609, 24.506], [5.534, 1.65, 15.09], [2.439, 3.735, 18.52], [9.99, 3.915, 15.035], [2.497, 4.529, 20.454], [9.633, 4.658, 22.548], [6.13, 2.13, 22.749], [7.881, 3.244, 23.031], [2.632, 7.384, 22.753], [4.316, 8.782, 20.832], [5.848, 2.713, 17.053], [2.632, 0.66, 24.143], [5.839, 6.417, 19.736], [0.882, 7.05, 24.564], [2.998, 6.298, 19.743], [0.378, 0.54, 14.944], [6.139, 0.372, 20.057], [4.19, 3.759, 16.281], [4.618, 0.084, 12.714], [1.624, 6.894, 13.073], [10.038, 1.778, 13.131], [7.192, 9.507, 16.104], [7.765, 2.628, 14.042], [8.989, 1.796, 17.634], [9.674, 9.158, 16.01], [1.986, 5.112, 15.046], [9.282, 5.48, 16.779], [0.622, 5.713, 20.342], [9.074, 4.022, 12.146], [2.962, 0.297, 14.397], [8.695, 1.018, 15.517], [7.082, 0.72, 12.637], [9.777, 3.648, 18.51], [10.253, 6.727, 14.823]]}, "run_times": ["melt and quench of 2 cells with the learned potential PET-MAD, 64 runs (164 atoms): 2,941 to 5,178 s each on 4 vCPUs (AMD EPYC, Intel Xeon).", "r²SCAN relaxation in VASP, 128 runs (164 atoms): 1,108 to 4,688 s each on 16 vCPUs (AMD EPYC, Intel Xeon).", "HSE06 single point in VASP, 4 runs (164 atoms): 1,620 to 2,258 s each on 16 vCPUs (AMD EPYC, Intel Xeon)."]}